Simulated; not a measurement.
{"formula": "FeNiCu2", "space_group": "R3m", "property": "band gap", "method": {"name": "HSE06, without phonons or spin–orbit coupling", "program": "dft", "known_error": "In our tests HSE06 closed several narrow gaps, of up to 0.3 eV, and an optical one of 0.75 eV. A zero can also be false where the real crystal has a lower symmetry."}, "notes": ["The remaining notes are on the crystal's structure and ground state.", "r²SCAN puts the magnetic metals Cr, Fe and Co too low in energy beside many of their compounds, so one that has been made can seem unstable, most of all where that element is among its competing phases.", "r²SCAN can give a metal moments that are too large, or that the real one lacks, and can choose the wrong order."], "caution": "The crystal's structure or ground state is in some doubt; see the notes after the results.", "values": {"band_gap_eV": 0.0}, "structure": {"cell": {"a": 2.515, "c": 24.843}, "sites": [["Fe", "3a", 0, 0, 0], ["Ni", "3a", 0, 0, 0.2526], ["Cu", "3a", 0, 0, 0.5028], ["Cu", "3a", 0, 0, 0.7526]], "relaxed_in": "r²SCAN", "starting_structure": "a calculated one from the Alexandria database"}, "ground_state": {"method": "r²SCAN", "program": "dft", "energy_above_hull_meV_per_atom": 94, "band_gap_eV": 0.0, "magnetic_order": "antiferromagnetic", "kind_of_order_is_decided_in_this_method": false}, "notes_on_the_results": {"notes": ["The remaining notes are on the crystal's structure and ground state.", "The magnetic order is undecided, since the lowest states are too close to rank with confidence."]}, "run_times": {"this_property": ["HSE06 single point with band energies (8 atoms, 196 k-points, bands at 6 k-points, spin-polarised): 2.5 min on 16 vCPUs (Intel Xeon).", "HSE06 single point (8 atoms, 196 k-points, spin-polarised): 35 s on 16 vCPUs (Intel Xeon).", "Together these used 49 vCPU-minutes."]}}